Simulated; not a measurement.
{"material": "amorphous Sc₂O₃", "defect": "Hf in place of Sc", "method": "These results are calculated by density functional theory, in the hybrid HSE06 unless a key names another functional. The film is modelled by 6 periodic cells, with no surface, which were chosen from 11 for a low energy and a wide gap. First the learned potential PET-MAD-S 1.6 quenched them from the melt at about 300 K/ps, with springs to keep hot anions from pairing. r²SCAN then aged each by keeping whichever of over 100 local disturbances lowered it, and r²SCAN+rVV10 relaxed it to zero stress. Plain r²SCAN then relaxed its atoms once more. Each site is a random Sc atom of a cell. The film only relaxes about the defect, and isn't melted or annealed with it, so an impurity that was there during growth may be bonded otherwise. Our plane-wave PAW DFT code relaxed each charge at fixed volume and spin, first in r²SCAN (500 eV) from distorted starts and from the neighbouring charges' structures, and then in HSE06 (450 eV) from the best of those, at Γ. Spin–orbit coupling and zero-point motion are left out. Charged cells have Kumagai and Oba's correction, and vertical levels that of Gake et al., both in our own code, with the film's dielectric constants from perturbation theory in r²SCAN, at Γ in one to three of its cells.", "known_error": "In our tests, mostly on vacancies, H and main-group guests in oxides and nitrides, a site's thermodynamic level in HSE06 moved by 0.05 eV in VASP at the same structures (root mean square), by 0.2 in a cell four times as large, and by 0.2 with 60% more starts, which moved a mean of six sites by 0.1. Most hardly moved, and a few by 1 eV or more. Those starts moved HSE06's vertical levels by 0.4 eV, and formation energies in both HSE06 and r²SCAN by 0.2, apart from two sites in Si₃N₄. Where we compared them, HSE06's gaps of such cells lay from about 1.5 eV under measured ones (SiO₂ and AlN) to about 1 over (Nb₂O₅), so whether a level near an edge is in a real film's gap isn't settled.", "check_against_measurements": "In HSE06, eleven vertical levels in amorphous oxides were 0.9 eV from measured absorption, photoemission and detrapping energies (root mean square), which misses our bar of 0.6, though an absorption also has the attraction that these leave out. The error in a change was 1.2 eV, against 2.1 for predicting none. HSE06's thermodynamic levels in two silicate glasses failed against redox potentials in melts: under 80% of pairs were in order, and changes were worse than predicting none. A melt compensates each charge and these cells don't, and the errors follow the defect's charge, by about 1 eV for each unit.", "definitions": "A level is the Fermi level at which two relaxed charges are equal in energy, whatever barrier lies between them. A vertical level keeps the atoms of its first charge, and has no attraction between electron and hole. Each method's edges are its own highest filled and lowest empty levels of the same cell with nothing added. They can be tail states, and they and the film's own traps can lie on the miscoordinated atoms that a fast quench leaves. U is the level at which a charge gains an electron less that at which it loses one. It is given only at sites where every carrier is on or beside the defect, and the spin on the Hf changes in both steps with no bond between anions made or broken, so its mean needn't be the difference of the mean levels. A carrier counts as spread if under about half of it lies in a sphere of 15 atoms' volume. So small a cell can't hold a shallow, hydrogen-like state. A state with no unpaired electron is spin-restricted. Each method has its own state of each charge, which is the lowest that it found, except that one with a spread carrier has to be 0.7 eV lower to count, and one with a carrier trapped elsewhere 0.5 eV. Charges that weren't tried can be lower, as the film itself can trap further carriers. A bond is any contact within 0.45 Å of the covalent radii's sum that no third atom bridges at over 80°. Formation energies have the Fermi level at the method's own valence edge, and exchange atoms with hcp Hf and hcp Sc. They leave out what the glass itself gained, where undoing the defect shows a gain. If the Hf held all the change, its formal valence would be the charge plus 3. An atom's spin or share is that in its Voronoi cell.", "charges_tried": ["+1", "0", "−1"], "site": "4 of 6", "place_angstrom": [1.66, 4.04, 9.36], "bonds_of_the_Sc_that_was_there_in_r2scan": "O at 1.95, O at 2.01, O at 2.10, O at 2.13, O at 2.20 Å", "the_host_cells_atoms_by_number_of_bonds_in_r2scan": {"O": {"3": 13, "4": 43, "5": 7}, "Sc": {"5": 8, "6": 32, "7": 2}}, "structure_before_relaxing_made_from_the_r2scan_host": {"lattice_angstrom": [[11.027, -0.122, -0.189], [-0.12, 10.62, 0.17], [-0.19, 0.171, 10.776]], "positions_angstrom": {"O1": [2.89, 3.08, 10.77], "O2": [1.71, 7.63, 6.31], "O3": [9.1, 9.19, 2.52], "O4": [2.95, 7.36, 9.34], "O5": [10.65, 0.15, 7.75], "O6": [8.34, 1.77, 1.38], "O7": [5.42, 10.42, 2.35], "O8": [5.38, 1.63, 0.07], "O9": [8.6, 3.64, 9.01], "O10": [4.48, 5.34, 0.27], "O11": [9.45, 4.36, 0.92], "O12": [4.14, 10.11, 10.25], "O13": [6.62, 3.95, 1.01], "O14": [6.63, 7.41, 5.62], "O15": [5.94, 8.07, 9.3], "O16": [0.76, 5.6, 4.47], "O17": [7.19, 2.51, 3.78], "O18": [2.58, 1.16, 2.16], "O19": [5.64, 10.41, 7.6], "O20": [5.43, 2.51, 8.28], "O21": [4.78, 2.36, 5.37], "O22": [0.58, 3.05, 1.67], "O23": [3.97, 7.84, 4.57], "O24": [7.42, 6.65, 0.58], "O25": [2.36, 10.09, 7.26], "O26": [10.72, 2.45, 6.21], "O27": [9.4, 1.03, 9.89], "O28": [2.3, 2.55, 6.88], "O29": [0.96, 5.65, 10.34], "O30": [1.84, 0.39, 9.85], "O31": [2.12, 5.39, 2.17], "O32": [0.4, 8.61, 9.09], "O33": [4.26, 7.55, 1.46], "O34": [9.73, 8.74, -0.01], "O35": [9.16, 7.34, 4.22], "O36": [3.1, 5.13, 5.84], "O37": [6.96, 10.06, 10.73], "O38": [10.52, 9.24, 5.62], "O39": [3.54, 4.68, 8.58], "O40": [1.35, 8.22, 3.77], "O41": [11.09, 0.06, 1.25], "O42": [9.83, 6.76, 6.66], "O43": [10.41, 6.72, 1.72], "O44": [6.25, 4.98, 9.05], "O45": [6.51, 7.95, 2.59], "O46": [0.88, 5.03, 7.56], "O47": [1.72, 0.42, 4.64], "O48": [4.54, 7.12, 7.3], "O49": [4.6, 2.7, 2.71], "O50": [0.0, 3.03, 9.31], "O51": [5.93, 4.58, 6.08], "O52": [9.88, 0.93, 3.95], "O53": [4.34, 10.42, 4.97], "O54": [9.8, 3.81, 3.63], "O55": [8.12, 8.81, 7.96], "O56": [1.45, 8.19, 0.75], "O57": [7.37, 5.39, 3.35], "O58": [1.94, 3.0, 3.96], "O59": [8.65, 4.44, 6.41], "O60": [4.61, 5.44, 3.57], "O61": [9.11, 6.43, 9.35], "O62": [7.87, 1.87, 6.7], "O63": [7.07, 10.08, 5.03], "Sc64": [2.46, 9.35, 9.08], "Sc65": [-0.14, 10.44, 10.15], "Sc66": [5.54, 8.98, 0.95], "Sc67": [8.99, 9.73, 4.45], "Sc68": [4.95, 6.31, 5.55], "Sc69": [5.68, 6.03, 1.89], "Sc70": [2.48, 6.34, 7.51], "Sc71": [3.37, 0.88, 0.34], "Sc72": [5.64, 3.76, 4.16], "Sc73": [2.7, 3.39, 2.0], "Sc74": [1.22, 3.93, 5.71], "Sc75": [6.25, 1.68, 1.88], "Sc76": [0.05, 4.94, 2.54], "Sc77": [2.6, 6.38, 3.9], "Sc78": [10.13, 2.63, 0.06], "Sc79": [8.93, -0.09, 0.85], "Sc80": [6.15, 0.87, 5.85], "Sc81": [5.58, 9.08, 4.0], "Sc82": [7.86, 8.22, 9.87], "Sc83": [9.63, 1.86, 7.99], "Sc84": [8.2, 3.71, 2.39], "Sc85": [0.03, 7.37, 5.23], "Sc86": [7.08, 3.67, 7.59], "Sc87": [2.77, 6.6, 0.54], "Sc88": [10.04, 8.7, 7.46], "Sc89": [0.25, 8.77, 2.19], "Sc90": [6.23, 8.53, 7.34], "Sc91": [-0.27, 7.25, 10.59], "Sc92": [9.09, 2.5, 4.99], "Sc93": [2.58, 9.24, 5.36], "Sc94": [3.46, 1.41, 4.06], "Sc95": [4.05, 3.46, 6.97], "Sc96": [4.89, 3.71, 10.18], "Sc97": [5.78, 0.57, 9.27], "Sc98": [9.92, 5.15, 7.85], "Sc99": [8.43, 7.24, 2.36], "Sc100": [8.11, 6.07, 5.29], "Sc101": [7.8, 5.11, 10.37], "Sc102": [4.82, 6.47, 9.22], "Sc103": [1.11, 0.87, 6.58], "Sc104": [0.62, 1.41, 3.02], "Hf105": [1.66, 4.04, 9.36]}}, "gap_in_hse06_ev": 5.51, "gap_in_r2scan_ev": 4.25, "levels": [{"charges": "+1/0", "above_valence_edge_in_hse06_ev": 4.94, "below_conduction_edge_in_hse06_ev": 0.57, "above_valence_edge_in_r2scan_ev": 4.04, "notes_on_hse06": ["Here a carrier lies mainly on the film's atoms beyond the defect's first neighbours at charge 0, in a trap that the film has anyway or that the defect made."]}, {"charges": "0/−1", "above_valence_edge_in_hse06_ev": 5.1, "below_conduction_edge_in_hse06_ev": 0.42, "above_valence_edge_in_r2scan_ev": 4.18, "notes_on_hse06": ["Here a carrier lies mainly on the film's atoms beyond the defect's first neighbours at charge 0 and −1, in a trap that the film has anyway or that the defect made."]}], "states_in_hse06": [{"charge": "+1", "unpaired_electrons": 0, "lowest_of_the_charges_tried_at_fermi_levels": "below 4.94 eV", "formation_energy_in_r2scan_ev": -2.63, "correction_included_in_hse06_ev": 0.25, "bonds_of_the_added_Hf": "O at 1.97, O at 2.06, O at 2.12, O at 2.13, O at 2.17, O at 2.25 Å", "unpaired_electrons_tried_in_either_method": [0], "starts": {"HSE06": 1, "r²SCAN": 8}, "largest_force_ev_per_angstrom": 0.009, "relaxed_positions_of_atoms_that_moved_over_0.15_angstrom": {"O2": [1.58, 7.73, 6.38], "O9": [8.69, 3.71, 8.82], "O10": [4.61, 5.44, 0.23], "O11": [9.49, 4.2, 0.89], "O16": [0.94, 5.68, 4.35], "O22": [0.61, 3.05, 1.85], "O27": [9.24, 0.99, 9.84], "O28": [2.25, 2.7, 7.37], "O29": [1.03, 5.6, 10.13], "O31": [2.09, 5.36, 1.99], "O33": [4.03, 7.49, 1.72], "O35": [9.25, 6.98, 3.99], "O36": [3.11, 5.06, 6.03], "O37": [6.84, 9.95, 10.79], "O38": [10.37, 9.19, 5.46], "O40": [1.32, 8.37, 3.68], "O41": [10.99, 0.21, 1.18], "O47": [1.77, 0.48, 4.79], "O50": [0.07, 2.81, 9.51], "O52": [9.94, 1.12, 3.99], "O54": [9.74, 3.95, 3.64], "O57": [7.16, 5.23, 3.35], "Sc66": [5.39, 8.96, 1.05], "Sc67": [8.97, 10.0, 4.4], "Sc74": [1.32, 4.12, 5.63], "Sc77": [2.73, 6.79, 3.35], "Sc78": [10.23, 2.4, 0.28], "Sc87": [2.81, 6.49, 0.38], "Sc89": [0.23, 8.83, 2.06], "Sc92": [9.13, 2.67, 5.06], "Sc98": [9.86, 5.22, 7.71], "Sc100": [8.04, 6.06, 5.15], "Sc103": [1.19, 1.03, 6.73], "Hf105": [1.68, 3.89, 9.19]}}, {"charge": "0", "unpaired_electrons": 1, "carriers": "some trapped elsewhere in the film", "lowest_of_the_charges_tried_at_fermi_levels": "above 4.94 eV and below 5.10 eV", "formation_energy_in_r2scan_ev": 1.42, "bonds_of_the_added_Hf": "O at 1.97, O at 2.07, O at 2.12, O at 2.14, O at 2.16, O at 2.24 Å", "atoms_with_most_spin": [{"atom": "Sc89", "spin": 0.37, "from_the_added_atom_angstrom": 6.6, "bonds": "O at 2.07, O at 2.10, O at 2.24, O at 2.30, O at 2.30, O at 2.44 Å"}, {"atom": "Sc104", "spin": 0.33, "from_the_added_atom_angstrom": 5.4, "bonds": "O at 2.07, O at 2.16, O at 2.18, O at 2.21, O at 2.22, O at 2.44 Å"}], "unpaired_electrons_tried_in_either_method": [1], "starts": {"HSE06": 2, "r²SCAN": 10}, "largest_force_ev_per_angstrom": 0.019, "relaxed_positions_of_atoms_that_moved_over_0.15_angstrom": {"O9": [8.7, 3.74, 8.79], "O10": [4.61, 5.45, 0.22], "O11": [9.49, 4.19, 0.87], "O15": [6.0, 8.0, 9.19], "O16": [0.87, 5.67, 4.38], "O22": [0.62, 3.04, 1.86], "O27": [9.12, 1.02, 9.76], "O28": [2.23, 2.67, 7.4], "O29": [1.02, 5.59, 10.16], "O31": [2.12, 5.34, 2.03], "O33": [4.05, 7.48, 1.69], "O36": [3.11, 5.04, 6.03], "O37": [6.82, 9.95, 10.76], "O41": [10.89, 0.35, 1.01], "O47": [1.8, 0.46, 4.82], "O50": [0.07, 2.75, 9.52], "O58": [2.07, 2.96, 4.1], "O59": [8.56, 4.53, 6.28], "Sc65": [-0.26, 10.55, 10.05], "Sc66": [5.39, 8.98, 1.04], "Sc68": [4.8, 6.27, 5.5], "Sc74": [1.3, 4.1, 5.61], "Sc77": [2.75, 6.88, 3.27], "Sc78": [10.23, 2.36, 0.3], "Sc79": [8.79, -0.12, 0.76], "Sc87": [2.79, 6.46, 0.37], "Sc89": [0.19, 8.96, 2.1], "Sc98": [9.86, 5.24, 7.72], "Sc100": [8.1, 6.15, 5.16], "Sc103": [1.17, 1.0, 6.71], "Sc104": [0.62, 1.26, 3.12], "Hf105": [1.66, 3.87, 9.2]}}, {"charge": "−1", "unpaired_electrons": 2, "carriers": "some trapped elsewhere in the film", "lowest_of_the_charges_tried_at_fermi_levels": "above 5.10 eV", "formation_energy_in_r2scan_ev": 5.6, "correction_included_in_hse06_ev": -0.1, "bonds_of_the_added_Hf": "O at 1.97, O at 2.06, O at 2.10, O at 2.13, O at 2.16, O at 2.27 Å", "atoms_with_most_spin": [{"atom": "Sc89", "spin": 0.36, "from_the_added_atom_angstrom": 6.6, "bonds": "O at 2.05, O at 2.09, O at 2.23, O at 2.28, O at 2.33, O at 2.48 Å"}, {"atom": "Sc104", "spin": 0.35, "from_the_added_atom_angstrom": 5.4, "bonds": "O at 2.08, O at 2.17, O at 2.18, O at 2.21, O at 2.21, O at 2.46 Å"}, {"atom": "Sc69", "spin": 0.34, "from_the_added_atom_angstrom": 5.7, "bonds": "O at 2.10, O at 2.15, O at 2.19, O at 2.29, O at 2.31, O at 2.32, O at 2.53 Å"}, {"atom": "Sc66", "spin": 0.3, "from_the_added_atom_angstrom": 6.8, "bonds": "O at 2.09, O at 2.11, O at 2.13, O at 2.14, O at 2.14 Å"}], "other_minima": [{"uncorrected_energy_over_this_in_hse06_ev": 0.22, "unpaired_electrons": 2}, {"uncorrected_energy_over_this_in_hse06_ev": 0.34, "unpaired_electrons": 0}, {"uncorrected_energy_over_this_in_hse06_ev": 0.38, "unpaired_electrons": 2, "carriers": "some away from the defect"}, {"uncorrected_energy_over_this_in_hse06_ev": 0.39, "unpaired_electrons": 0}], "unpaired_electrons_tried_in_either_method": [0, 2], "starts": {"HSE06": 5, "r²SCAN": 19}, "largest_force_ev_per_angstrom": 0.05, "relaxed_positions_of_atoms_that_moved_over_0.15_angstrom": {"O2": [1.64, 7.7, 6.42], "O9": [8.69, 3.73, 8.79], "O11": [9.5, 4.18, 0.88], "O15": [6.02, 8.01, 9.18], "O22": [0.62, 3.02, 1.86], "O24": [7.57, 6.58, 0.53], "O27": [9.14, 1.01, 9.77], "O28": [2.24, 2.67, 7.39], "O29": [1.01, 5.58, 10.2], "O33": [3.92, 7.51, 1.79], "O36": [3.11, 5.05, 6.04], "O37": [6.83, 9.95, 10.75], "O41": [10.89, 0.34, 1.02], "O47": [1.8, 0.47, 4.82], "O50": [0.06, 2.77, 9.52], "O58": [2.07, 2.96, 4.1], "O59": [8.56, 4.52, 6.28], "Sc65": [-0.26, 10.53, 10.07], "Sc66": [5.37, 8.88, 1.0], "Sc74": [1.31, 4.08, 5.64], "Sc77": [2.8, 6.8, 3.36], "Sc78": [10.23, 2.34, 0.31], "Sc79": [8.79, -0.14, 0.77], "Sc87": [2.76, 6.49, 0.43], "Sc89": [0.21, 8.93, 2.13], "Sc98": [9.87, 5.23, 7.72], "Sc103": [1.17, 1.0, 6.72], "Sc104": [0.62, 1.24, 3.12], "Hf105": [1.66, 3.88, 9.23]}}]}